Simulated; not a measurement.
{"formula": "Cs2TlScBr6", "space_group": "R-3", "property": "effective masses", "method": {"name": "r²SCAN+rVV10 without spin–orbit coupling or phonons, as the bare bands' conductivity masses, averaged over each edge's carriers at 300 K", "program": "The DFT code and BoltzTraP2 26.3.1"}, "notes": ["A carrier's mass is the harmonic mean over directions.", "The distance to the next band is the least at one k-point, among the states within 0.1 eV of the edge.", "Spin–orbit coupling on its heavy atoms can change the masses markedly.", "Coordinates of k are in the reciprocal axes of the conventional cell.", "The remaining notes are on the crystal's structure and ground state.", "The gap of a halide in r²SCAN+rVV10 is typically 25 to 35% too narrow, by our tests.", "With spin–orbit coupling a gap in r²SCAN+rVV10 is usually too narrow, so it needn't be nearer the real one than the gap without."], "caution": "Some of these results are doubtful; see the notes after them.", "values": {"electron_mass_mₑ": 3.3, "electron_masses_by_direction_mₑ": {"in the ab plane": 2.9, "along c": 4.4}, "electron_density_of_states_mass_mₑ": 4.9, "effective_density_of_conduction_states_at_300_K_per_cm3": 2.7e+20, "conduction_bottom_at": "zone-boundary point k = (0, 0, 1.5)", "distance_to_the_next_conduction_band_eV": 0.02, "hole_mass_mₑ": 1.5, "hole_masses_by_direction_mₑ": {"in the ab plane": 1.5, "along c": 1.4}, "hole_density_of_states_mass_mₑ": 2.7, "effective_density_of_valence_states_at_300_K_per_cm3": 1.1e+20, "valence_top_at": "zone-boundary point k = (0.5, 0, 0.5)", "distance_to_the_next_valence_band_eV": 0.53}, "structure": {"cell": {"a": 8.298, "c": 18.713}, "sites": [["Cs", "6c", 0, 0, 0.2479], ["Tl", "3a", 0, 0, 0], ["Sc", "3b", 0, 0, 0.5], ["Br", "18f", 0.04, 0.4585, 0.2476]], "relaxed_in": "r²SCAN+rVV10", "starting_structure": "a calculated one from the Open Quantum Materials Database"}, "ground_state": {"method": "r²SCAN+rVV10", "program": "dft", "energy_above_hull_meV_per_atom": 25, "magnetic_order": "none"}, "notes_on_the_results": {"on_the_method": {"known_error": "We have no test on bands as narrow as its electrons', whose masses depend strongly on the functional, and whose real carriers often hop as small polarons."}}, "run_times": {"this_property": ["r²SCAN+rVV10 single point with band energies (10 atoms, 3×3×3 k-mesh, bands at 30 k-points): 18 s on 4 vCPUs (Intel Xeon).", "r²SCAN+rVV10 single point with band energies, 4 runs (10 atoms, 3×3×3 k-mesh): from 12 s (bands at 216 k-points) to 18 s (bands at 320 k-points) on 16 vCPUs (Intel Xeon), summing to 60 s.", "BoltzTraP2, band interpolation and Boltzmann transport (10 atoms, 4 bands, 488 irreducible k-points): 6 s on 4 vCPUs (AMD EPYC).", "Together these used 18 vCPU-minutes."]}}